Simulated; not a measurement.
{"formula": "Ba2ZnGa3Sn4", "space_group": "P-4m2", "property": "optical response and colour of a metal", "method": {"name": "r²SCAN", "program": "dft", "known_error": "In our tests on 21 metals, its reflectance near 633 nm missed the measured one by 4 percentage points in the median, but by 19 to 28 in copper, TiN and AuAl₂, and in an earlier test by 38 in VN."}, "notes": ["The spectrum is that of independent particles, without local fields or spin–orbit coupling. The free electrons' damping isn't calculated, but taken as 0.1 eV. The transitions between bands are smeared by 0.1 eV, and their lifetimes, which would smooth peaks and dips, are left out.", "A reflectance is a flat surface's at normal incidence, and the colour is that of its mirror reflection in daylight. They and ε are means over polarisations. The film is free-standing and has that mean ε, and the sunlight is AM1.5G. The sphere is far smaller than the wavelength, and a value for a range is a mean over photon energy.", "The lowest plasmon is taken as the first energy at which ε₁ rises through zero with an ε₂ under 2, or under 5 if that zero is sharp. The strongest peak of energy loss can lie far higher. Over 8 eV ε₁ often grazes zero, so the plasmon can be many eV wide, and another zero could have counted. Its energy hasn't been tested against measurement.", "The remaining notes are on the crystal's structure and ground state.", "r²SCAN puts grey tin, the reference for Sn, about 0.1 eV per atom too far below white tin, the metal (against the real difference in Mehl et al., arXiv:2010.07168). So a metal's formation energy can be about 0.1 eV too high for each Sn atom, as our fit to measured intermetallics also finds, with a wide scatter. That changes its energy above the hull only where elemental Sn is a competing phase."], "values": {"unscreened_plasma_energy_of_free_electrons_eV": 4.82, "least_unscreened_plasma_energy_over_polarisations_eV": 1.37, "polarisation_of_plasmon_and_onset": "across c", "lowest_plasmon_eV": 11.58, "interband_onset_eV": null, "reflectance_percent": {"450 nm": 61, "550 nm": 62, "633 nm": 58, "650 nm": 58}, "permittivity_at_633_nm": {"ε1": 5.2, "ε2": 28}, "interband_ε2": {"0.5 eV": 37, "0.75 eV": 29, "1 eV": 19, "1.25 eV": 18, "1.5 eV": 22, "2 eV": 28, "3 eV": 18, "5 eV": 5.1}, "colour_CIELAB": {"L*": 82, "a*": -3, "b*": 0, "C*": 3}, "sunlight_absorbed_by_an_opaque_piece_percent": 38, "daylight_through_a_10_nm_film_percent": 15, "width_of_hyperbolic_range_eV": 0.38, "absorption_of_a_small_sphere_in_water_um2_per_um3": {"400 to 700 nm": 11, "700 to 1350 nm": 4.4}, "mean_interband_ε2_from_800_to_2500_nm": 23}, "structure": {"cell": {"a": 5.027, "c": 10.639}, "sites": [["Ba", "2g", 0, 0.5, 0.2412], ["Zn", "1a", 0, 0, 0], ["Ga", "1b", 0.5, 0.5, 0], ["Ga", "2g", 0, 0.5, 0.6228], ["Sn", "1c", 0.5, 0.5, 0.5], ["Sn", "1d", 0, 0, 0.5], ["Sn", "2g", 0, 0.5, 0.8775]], "relaxed_in": "r²SCAN", "starting_structure": "a calculated one from the Alexandria database"}, "ground_state": {"method": "r²SCAN", "program": "dft", "energy_above_hull_meV_per_atom": 29, "magnetic_order": "none"}, "notes_on_the_results": {"notes": ["The free electrons' plasma energy is 4.82 eV (5.8 across c and 1.4 along c). The plasmon is given for light polarised across c, where the crystal conducts best. With the transitions between bands, the lowest plasmon lies at 11.58 eV, where that polarisation's ε₁ rises through zero and ε₂, with the free electrons' part, is 0.36.", "Up to 8 eV, the mean ε₂ of the transitions between bands has a local peak of 29 at 2.1 eV. For light polarised across c, the ε₂ of the transitions between bands is already over 1 at 0.3 eV, the lowest energy that is looked at, so no onset is given. A clear window, in which it stays under 1 just above the plasmon, is looked for only where the plasmon lies under 5 eV.", "At 633 nm, by axis, ε is −1.3 + 25i across c and 18 + 34i along c.", "The absorption of a small sphere of it in water has no strong, clear peak between 0.5 and 5 eV, but rises to 91 μm² per μm³ by 5 eV. The sphere's plasmon needs ε₁ near −3.5 and a small ε₂.", "From 0.63 eV to 1.01 eV the crystal is hyperbolic: ε₁ is negative for one polarisation and positive for another, and in both larger in size than ε₂. The loss matters least at 0.68 eV, where ε is −57 + 47i across c and 16 + 13i along c. Its lower end is set by the positive ε₁, and just beyond it ε is 15 + 15i along c. Its upper end is set by the negative ε₁, and just beyond it ε is −26 + 26i across c."]}, "run_times": {"this_property": ["r²SCAN single point with independent-particle optics (10 atoms, 216 k-points, 149 bands, k·p interpolation between the k-points): 1.8 min on 4 vCPUs (AMD EPYC)."]}}